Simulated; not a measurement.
{"step": "a step that breaks Si2–H210 and Si12–H210 and forms Si2–Si12 and H209–H210, which the search gave in place of Si–H + H in a bond of the channel → bare Si + H₂, in a cell of charge +1", "site": "a dangling bond on Si, backed by one Ge, one O and one Si", "place": "0.7 Å into the Si₀.₅Ge₀.₅ from interface 2, strained Si₀.₅Ge₀.₅(001) under SiO₂", "stack": "SiO₂ on strained Si₀.₅Ge₀.₅(001)", "model": "The clean cell has 208 atoms and is 10.9 × 10.9 Å in the plane. It repeats 18 Å of Si₀.₅Ge₀.₅ and 12 Å of amorphous SiO₂, with no vacuum. In the plane the Si₀.₅Ge₀.₅ has r²SCAN's lattice constant of Si (a = 5.444 Å). The alloy is ordered, but its atoms that bond to the film's anions are all Si, and so are those that bear H. Its band edges are those of a 16-atom cell, which in r²SCAN lay within 0.06 eV (about 10% of the gap) of the mean of six random 64-atom ones. The film is one small, fully bonded network of about 2.2 g/cm³, which stands in for the glass. The channel's atoms with one, two and three bonds to O number 2, 5 and 2 at interface 1, and 2, 5 and 0 at interface 2. The cell has the bonds of a model of SiO₂ on Si(001). That is one of 48 networks that were annealed by switching bonds under a model of springs, with six H atoms on chosen sorts of site. The learned potential PET-MAD relaxed the lowest, and r²SCAN chose among eight for a low energy, a clean gap, a small field in the channel and a usual density. The cell was aged until 47 anneals and pushes with PET-MAD proposed nothing that r²SCAN put 0.01 eV lower. r²SCAN then relaxed its atoms and its period. A real interface has many local structures, and this is only one. The disorder of so small a cell leaves a built-in field of about 0.5 V/nm in the film, in HSE06, which shifts its levels with depth.", "method": "Plane-wave PAW DFT in our DFT code, with waves that fade out about a cutoff of 510 eV and end at 561, the one k-point (¼, ¼, ¼) and 0.01 eV of Gaussian smearing. A model of springs sketched routes for this step, with its possible partners and the sides from which they meet. A learned potential followed those, and proposed 4 routes. The meta-GGA r²SCAN took a single point at each one's top, and relaxed the ends of each, with all atoms free in a fixed lattice. It ran a climbing-image nudged elastic band of five inner images on 3 of them, and the one with about the lowest top is given, with a preference for the named bonds and for low ends. The screened hybrid HSE06 then relaxed that route's ends and band again. The values in the double range-separated hybrid HISS are single points on HSE06's structures. A charge's periodic images are removed by this study's own solution of Komsa and Pasquarello's model for layered dielectrics. A band edge is the bulk's in the same functional, lined up by the potential in its layer. Every functional's start, top and end were solved with a search for lower electronic states. This is one step at one site of one model, and another mechanism can be lower. The energies have no vibrations, tunnelling or temperature.", "known_errors": "Against 10 measured activation energies of H₂'s reaction with dangling bonds and of the H's loss, with zero-point terms, HSE06 was 0.35 eV off on average (16% of their size). That missed our marks, but beat predicting no change between like cases. The others' mean misses were: HISS 0.36 eV (17%), r²SCAN 0.39 eV (18%). At the Si and Ge of a channel, its barriers counted from H₂ in the gas were on average 0.33 eV too low (21%), and its energies to free an H atom 0.48 eV too high (18%). Some of the measured barriers count from H₂ dissolved in the oxide, which could move that first error by 0.1 eV (6%) either way. Those are all in Si, SiGe, SiC or SiO₂, and no other material's, passivant's or step's energy was checked. This stack's HSE06 barrier for electrons from Si₀.₅Ge₀.₅ into amorphous SiO₂, as a mean over its interfaces, is 0.70 eV (23%) under one laboratory's measurement. In 162 cases drawn at random, a wider search from another seed found a top over 0.1 eV lower in r²SCAN for 11, by up to 1.05 eV (65% of its barrier). In 124 cases, VASP's r²SCAN barrier on the same structures differed by 0.01 eV on average (0.9%). A site alone was relaxed once from the clean stack's structure, with no search for lower forms. ", "notes": ["The path was begun for the named step, so a more direct one between these ends can be much lower.", "In HSE06 the step between the relaxed ends differs from its name, as Si1–H209 is bonded at both ends.", "In HSE06 the end's H₂ is stretched, so it is bound to the site and not free.", "The two paths differ in whether Si1–H209 changes, so some of the functionals' spread may come from that."], "conventions": "The reaction energy is the end's less the start's. Each is this route's own local minimum, with the reactants or the products side by side, and their lowest form can lie well under it. Atoms keep their numbers in the clean stack, but for added ones and the site's own H, which follow those, and z runs across the layers. Each near atom is given in one periodic image, so a bond may cross the cell's edge. An IAO charge is an atom's charge in our DFT code's intrinsic atomic orbitals. This thin cell's gap is wider than the bulk's, so it can hold a carrier on atoms that it would leave in a thick layer.", "bonds_in_HSE06": {"broken": ["Si2–H210", "Si12–H210"], "formed": ["Si2–Si12", "H209–H210"]}, "barrier_eV": {"HSE06": 1.06, "HISS": 1.32, "r²SCAN": 0.92}, "reverse_barrier_eV": {"HSE06": 0.67, "HISS": 0.86, "r²SCAN": 0.5}, "reaction_energy_eV": {"HSE06": 0.39, "HISS": 0.47, "r²SCAN": 0.42}, "eV over the neutral dangling bond alone, H₂ in the gas and a hole at the valence edge of Si₀.₅Ge₀.₅": {"start": {"HSE06": 0.05, "HISS": -0.17, "r²SCAN": 0.23}, "top": {"HSE06": 1.11, "HISS": 1.15, "r²SCAN": 1.15}, "end": {"HSE06": 0.44, "HISS": 0.3, "r²SCAN": 0.65}}, "agreement_of_the_functionals": {"spread_of_the_barrier": "0.40 eV, or 38% of HSE06's barrier", "all_give_the_reaction_energy_one_sign": true}, "paths": {"HSE06": {"distance_along_it_angstrom": [0.0, 1.09, 2.08, 3.63, 4.76, 5.8, 7.19], "uncorrected_energy_eV": [0.0, 0.19, 1.06, 0.45, 0.41, 0.45, 0.37], "lengths_angstrom": {"Si1–H209": [1.47, 1.47, 1.65, 2.0, 2.45, 2.69, 1.83], "Si2–Si12": [3.12, 2.96, 2.52, 2.38, 2.38, 2.38, 2.38], "Si2–H210": [1.62, 1.66, 2.05, 3.14, 3.48, 2.76, 2.91], "Si12–H210": [1.63, 1.64, 1.88, 3.15, 3.46, 2.93, 3.63], "H209–H210": [2.89, 2.05, 1.02, 0.79, 0.75, 0.74, 0.78]}}, "r²SCAN": {"distance_along_it_angstrom": [0.0, 1.03, 2.05, 2.73, 3.73, 4.44, 5.4], "uncorrected_energy_eV": [0.0, 0.18, 0.94, 0.79, 0.5, 0.45, 0.42], "lengths_angstrom": {"Si1–H209": [1.47, 1.47, 1.65, 2.03, 2.63, 2.71, 2.37], "Si2–Si12": [3.12, 2.95, 2.49, 2.41, 2.39, 2.38, 2.37], "Si2–H210": [1.62, 1.65, 2.09, 2.42, 2.71, 2.73, 3.1], "Si12–H210": [1.64, 1.65, 1.88, 2.27, 2.59, 3.0, 3.63], "H209–H210": [2.87, 2.08, 1.02, 0.77, 0.74, 0.74, 0.75]}}}, "hydrogen's_vibrations_in_r²SCAN": {"moving_atoms_with_all_others_held": ["H209", "H210"], "harmonic_modes_per_cm": {"start": [628, 660, 770, 840, 1738, 2282], "top": ["376i", 582, 779, 908, 931, 1420], "end": [305, 337, 443, 563, 683, 4320]}, "zero_point_energy_to_add_eV": {"barrier": {"H": -0.142, "D": -0.101}, "reverse_barrier": {"H": -0.126, "D": -0.089}, "reaction_energy": {"H": -0.017, "D": -0.012}}}, "rates": {"about": "Estimates as (kT/h) exp(−barrier/kT), with any zero-point term above, and with no entropy or tunnelling. They are for atoms that already lie as at that end, so the supply of a reactant isn't in them. A barrier under 0.15 eV has none, nor has a path with no top between its ends, or an end that is held or that lies over a dip. The isotope ratio is from the harmonic partition functions of the modes above. An error of 0.1 eV is a factor of 18 at 125 °C, and of 6 at 400 °C.", "forward at 125 °C": {"log10_per_second": {"HSE06": 1.3, "HISS": -2.0, "r²SCAN": 3.1}, "spread_in_decades": 5.1, "rate_over_that_with_D_for_every_moving_H": 3.5}, "forward at 400 °C": {"log10_per_second": {"HSE06": 6.3, "HISS": 4.3, "r²SCAN": 7.3}, "spread_in_decades": 3.0, "rate_over_that_with_D_for_every_moving_H": 2.2}, "reverse at 125 °C": {"log10_per_second": {"HSE06": 6.0, "HISS": 3.6, "r²SCAN": 8.2}, "spread_in_decades": 4.6, "rate_over_that_with_D_for_every_moving_H": 4.6}, "reverse at 400 °C": {"log10_per_second": {"HSE06": 9.1, "HISS": 7.7, "r²SCAN": 10.3}, "spread_in_decades": 2.6, "rate_over_that_with_D_for_every_moving_H": 2.9}}, "electrons_in_HSE06": {"gap of Si₀.₅Ge₀.₅, eV": 0.74, "start": {"iao_charges": {"H209": -0.12, "H210": -0.17, "Si1": 0.72, "Si2": 1.26, "Si12": 0.13}, "localised orbitals over the valence edge of Si₀.₅Ge₀.₅": [{"eV": 0.71, "spin": "both", "filling": 0.0, "largest_shares": {"Si12": 0.19, "H210": 0.09, "Si2": 0.07, "Si3": 0.04}}]}, "top": {"iao_charges": {"H209": -0.09, "H210": 0.05, "Si1": 0.78, "Si2": 1.1, "Si12": -0.1}, "localised orbitals over the valence edge of Si₀.₅Ge₀.₅": [{"eV": 0.28, "spin": "both", "filling": 0.0, "largest_shares": {"H210": 0.12, "Si1": 0.09, "Si12": 0.09, "Ge20": 0.08}}]}, "end": {"iao_charges": {"H209": 0.05, "H210": 0.11, "Si1": 0.85, "Si2": 1.05, "Si12": -0.15}, "localised orbitals over the valence edge of Si₀.₅Ge₀.₅": [{"eV": 0.99, "spin": "both", "filling": 0.0, "largest_shares": {"Si1": 0.16, "Si19": 0.04, "Si10": 0.04, "Si28": 0.03}}]}}, "ends_in_HSE06": {"start": [{"atom": "H209", "bonds_angstrom": {"Si1": 1.466}}, {"atom": "H210", "bonds_angstrom": {"Si2": 1.624, "Si12": 1.634}, "bond_angles_degrees": [146.0]}, {"atom": "Si1", "bonds_angstrom": {"H209": 1.466, "O154": 1.63, "Si10": 2.332, "Ge9": 2.361}, "bond_angles_degrees": [103.8, 106.9, 107.5, 108.1, 115.3, 115.5]}, {"atom": "Si2", "bonds_angstrom": {"O187": 1.612, "O175": 1.617, "H210": 1.624, "Ge13": 2.323}, "bond_angles_degrees": [100.9, 101.8, 104.6, 109.7, 110.1, 126.9]}, {"atom": "Si12", "bonds_angstrom": {"H210": 1.634, "Si17": 2.359, "Si3": 2.383, "Ge20": 2.403}, "bond_angles_degrees": [99.3, 100.9, 105.8, 110.9, 112.1, 126.9]}], "end": [{"atom": "H209", "bonds_angstrom": {"H210": 0.785, "Si1": 1.835}, "bond_angles_degrees": [87.8]}, {"atom": "H210", "bonds_angstrom": {"H209": 0.785}}, {"atom": "Si1", "bonds_angstrom": {"O154": 1.598, "H209": 1.835, "Si10": 2.319, "Ge9": 2.347}, "bond_angles_degrees": [80.4, 89.5, 113.5, 116.1, 125.2, 125.5]}, {"atom": "Si2", "bonds_angstrom": {"O175": 1.644, "O187": 1.672, "Ge13": 2.359, "Si12": 2.376}, "bond_angles_degrees": [99.5, 105.2, 106.6, 111.4, 116.3, 118.2]}, {"atom": "Si12", "bonds_angstrom": {"Si2": 2.376, "Si17": 2.377, "Si3": 2.386, "Ge20": 2.432}, "bond_angles_degrees": [100.8, 102.9, 103.2, 113.7, 113.8, 119.3]}]}, "near_atoms_in_HSE06_angstrom": {"start": {"H210": [0.8, 0.85, 0.11], "H209": [-0.5, -1.42, -1.12], "Si12": [0.11, 1.91, 1.15], "Si2": [2.18, 0.23, -0.46], "O187": [1.62, -0.91, -1.46], "Si1": [-1.14, -2.39, -0.23], "Si17": [-1.05, 0.39, 2.53], "Ge9": [-2.42, -1.04, 1.23], "O175": [2.77, 1.46, -1.33], "O156": [-3.05, 0.68, -1.32], "Si3": [-0.85, 3.48, -0.37], "Ge13": [3.28, -0.94, 1.21], "Si133": [1.65, -1.1, -3.08], "O154": [-2.0, -3.42, -1.16], "O160": [-1.62, 2.87, -1.68], "O207": [-1.36, 0.87, -3.29], "O178": [0.16, -1.24, -3.65], "Si139": [-2.43, 1.68, -2.41], "Si10": [0.31, -3.68, 1.05], "Si6": [-3.97, 0.12, -0.1], "Ge20": [1.75, 3.13, 2.41], "O181": [2.35, 0.26, -3.61], "Si128": [3.04, 1.59, -2.95], "Si142": [-0.96, -0.29, -4.34], "O205": [0.37, 4.5, -0.81], "Si5": [4.8, -2.15, -0.19], "Si129": [-2.86, -3.94, -2.42]}, "top, those over 0.1 Å from the start": {"H210": [0.0, 0.0, 0.0], "H209": [-0.37, -0.89, -0.34], "Si12": [0.23, 1.64, 0.9], "Si2": [1.98, 0.35, -0.39], "Si1": [-1.15, -2.32, -0.05], "Ge9": [-2.54, -1.03, 1.33], "O175": [2.65, 1.52, -1.31], "O154": [-1.7, -3.01, -1.39], "Ge20": [1.73, 3.03, 2.32], "Si129": [-2.71, -3.76, -2.44]}, "end, those over 0.1 Å from the start": {"H210": [-0.35, -1.25, -1.07], "H209": [-1.11, -1.07, -1.01], "Si12": [0.3, 1.71, 0.93], "Si2": [1.89, 0.45, -0.32], "O187": [1.32, -0.73, -1.36], "Si1": [-1.32, -2.56, 0.03], "Si17": [-0.95, 0.41, 2.47], "Ge9": [-2.5, -1.01, 1.34], "O175": [2.69, 1.52, -1.28], "O156": [-2.96, 0.58, -1.31], "Ge13": [3.22, -0.88, 1.1], "Si133": [1.52, -1.02, -2.96], "O154": [-1.92, -3.34, -1.23], "O207": [-1.43, 0.93, -3.38], "O178": [0.05, -1.22, -3.59], "O181": [2.23, 0.31, -3.54], "Si128": [2.96, 1.61, -2.88]}}, "other_routes_in_r²SCAN": ["Its top lies 0.04 eV over the given one's.", "Its top lies 0.07 eV over the given one's."], "run_times": ["r²SCAN relaxation in our DFT code (208 atoms): 57 s on 16 vCPUs (AMD EPYC).", "r²SCAN single point with a search for lower states in our DFT code, 5 runs (207 to 209 atoms): 113 to 690 s each on 16 vCPUs (AMD EPYC, Intel Xeon).", "sketches of the reaction's routes from a model of springs: 5 s on 2 vCPUs (AMD EPYC).", "searches for saddles and their ends with a learned potential, and not DFT (209 atoms): 63 s on one shared H100.", "r²SCAN single point in our DFT code, 4 runs (209 atoms): 48 to 64 s each on 16 vCPUs (AMD EPYC 9755, Intel Xeon 6975P-C).", "r²SCAN relaxation of a reaction's end in our DFT code, 9 runs (207 to 209 atoms): 74 to 214 s each on 16 vCPUs (AMD EPYC, Intel Xeon).", "r²SCAN elastic band in our DFT code, 3 runs (209 atoms): 649 to 1,915 s each on 16 vCPUs (AMD EPYC, Intel Xeon).", "HSE06 relaxation in our DFT code (208 atoms): 292 s on 16 vCPUs (AMD EPYC).", "HSE06 single point with a search for lower states in our DFT code, 2 runs (207 to 208 atoms): 31 to 32 s each on one H200.", "HSE06 relaxation of a reaction's end in our DFT code, 2 runs (209 atoms): 276 to 1,280 s each on 16 vCPUs (Intel Xeon).", "HSE06 elastic band in our DFT code (209 atoms): 3,292 s on 32 vCPUs (AMD EPYC 9755).", "HSE06 single point with a search for lower states in our DFT code, 3 runs (209 atoms): 34 s each on one H100.", "HSE06 relaxation of a reaction's end in our DFT code (207 atoms): 24 s on one H200.", "HISS single point with a search for lower states in our DFT code, 4 runs (208 to 209 atoms): 48 to 64 s each on one H100.", "HISS single point with a search for lower states in our DFT code (207 atoms): 46 s on one H200.", "r²SCAN displacements of hydrogen in our DFT code, 3 runs (209 atoms): 341 to 527 s each on 16 vCPUs (AMD EPYC, Intel Xeon)."]}